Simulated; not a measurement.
{"formula": "V3SnC2", "space_group": "P6_3/mmc", "property": "magnetic ground state among collinear orders", "method": {"name": "r²SCAN", "program": "dft", "known_error": "On metals of V to Ni other than oxides and halides in our tests, it told rightly whether a magnet has a net moment or is an antiferromagnet in 82 of 96, made strong magnets' net moments 14% too large on average, and gave moments to 13 of 22 that have no magnetic order. Its competing phases and elements may have used any of our builds. Put on one zero, their energies agreed within 0.13 meV per atom in nine of ten, but about one magnetic run in fifty ended in another state."}, "notes": ["The moments are spins alone, and a site's is that within a sphere whose radius is about 0.4 of its atom's shortest bond.", "A label such as V1 counts that element's sites, in the structure's order.", "The values with spin–orbit coupling rest on a further run, with no atom moved and the spins started along c. All the others leave it out.", "r²SCAN puts grey tin, the reference for Sn, about 0.1 eV per atom too far below white tin, the metal (against the real difference in Mehl et al., arXiv:2010.07168). So a metal's formation energy can be about 0.1 eV too high for each Sn atom, as our fit to measured intermetallics also finds, with a wide scatter. That changes its energy above the hull only where elemental Sn is a competing phase.", "Plain r²SCAN's moments in the antiferromagnetic metals that we tested were about right where the measured ones are large, but 1 to 2 μB too high where those are about 2 μB or less. Plain r²SCAN also gives moments, small or large, to many metals that have no magnetic order."], "caution": "Some of these results are doubtful; see the notes after them.", "values": {"magnetic_order": "antiferromagnetic", "kind_of_order_is_decided_in_this_method": false, "net_moment_μB_per_formula_unit": 0.0, "site_moments_μB": {"V1": [0.17, -0.17], "V2": [0.62, -0.62]}, "with_spin_orbit": {"sizes_of_spin_moments_μB": {"V": {"from": 0.18, "to": 0.62}}}, "without_it_on_the_same_k_points": {"sizes_of_spin_moments_μB": {"V": {"from": 0.18, "to": 0.62}}}, "list_of_orders": [{"order": "parallel spins", "energy_meV_per_magnetic_atom": 0}, {"order": "the ground state's order (spins opposed in 2/3 of the V2–V2 pairs at 3.03 Å, none at 4.58 Å and 2/3 at 4.74 Å)", "energy_meV_per_magnetic_atom": 2.6}, {"order": "spins opposed in none of the V2–V2 pairs at 3.03 Å, none at 4.58 Å and all at 4.74 Å", "energy_meV_per_magnetic_atom": 12.9}, {"order": "spins opposed in none of the V2–V2 pairs at 3.03 Å, all at 4.58 Å and none at 4.74 Å (0.4 μB on V)", "energy_meV_per_magnetic_atom": 33}]}, "structure": {"cell": {"a": 3.028, "c": 17.953}, "sites": [["V", "2a", 0, 0, 0], ["V", "4f", "1/3", "2/3", 0.1233], ["Sn", "2b", 0, 0, 0.25], ["C", "4f", "1/3", "2/3", 0.5676]], "relaxed_in": "r²SCAN", "starting_structure": "a calculated one from the Open Quantum Materials Database"}, "ground_state": {"method": "r²SCAN", "program": "dft", "energy_above_hull_meV_per_atom": 76}, "notes_on_the_results": {"notes": ["By their coarse meshes of k-points, the list's energies can be several meV off.", "The magnetic order is undecided, since the lowest states are too close to rank with confidence. One of them has a net moment of 1.7 μB per formula unit, and the values are for another. Spins are opposed in 2/3 of the V2–V2 pairs at 3.03 Å. The spins form alternating (110) layers, 1.5 Å apart.", "This is the lowest state found from 16 collinear starts. The list's distances and energies, per magnetic atom, are from rougher runs with fewer k-points, on the structure relaxed from parallel spins. With the two compared states relaxed and with the full k-points, this state lies 1.4 meV per magnetic atom below parallel spins. The list leaves out further states, from +33 up. The atoms that count as magnetic here are 2/3 of the V.", "In its magnetic order, a distortion strains the crystal by up to 0.2% and shifts atoms by up to 0.02 Å, which is averaged out in the structure that is given."]}}